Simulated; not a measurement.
{"material": "amorphous W₅₂Ta₂₆Si₁₅P₇", "nominal_atomic_percent": {"P": 7.0, "Si": 15.0, "Ta": 26.0, "W": 52.0}, "how_its_cells_were_made": "The learned potential PET-MAD-S 1.6 cooled 6 melts of about 100 atoms (starting temperature 3300 to 3700 K) at 36 to 41 K/ps, with its pressure corrected to DFT's, to 45% of their starting temperature, and then to 300 K in a few ps. VASP, in r²SCAN at one k-point, without spin, then relaxed each glass's atoms and volume at 0 K. So fast a quench leaves more disorder than a real glass has, and the composition may really crystallise or unmix.", "cells": 6, "density": {"method": "The volume that VASP's r²SCAN gave after the learned potential's quench.", "known_error": "Against 31 measured amorphous metals it was 3% high on average, and its root-mean-square error in a change was 9%.", "g_per_cm3": 15.4}, "resistivity": {"method": "Calculated by the Kubo–Greenwood formula, in r²SCAN without spin, by our plane-wave PAW DFT code, at 500 eV on a shifted 3×3×3 mesh. The formula's delta function is broadened to a half-width of 0.1 eV at 1/e of its height. The cells' conductivities are averaged over the axes and then over the cells. The structure is VASP's relaxed one, with no thermal motion, so the temperature enters only by the Fermi function. Spin–orbit coupling, localisation beyond the cell, and a real sample's impurities, voids and surfaces are left out.", "known_error": "It narrowly missed our bar on 93 measured amorphous metals with under 40% of Mn, Fe and Co. It was about 10% low on average, and the root-mean-square error of the logarithm was 26% (32% among films), against 53% for one constant. By a split made afterwards, the 71 that are based on transition metals give 21% against 28%, with 83% of clearly different pairs in the right order, where our bar is 85%. All ten that measure over 300 µΩ cm came out at 0.4 to 0.7 of that. Only one of the 93 held nitrogen, and none was a boride or phosphide of an early transition metal.", "numerical_tests": "In tests on other cells, a 4×4×4 mesh moved seven resistivities by −2 to +7%. In PBEsol, 200 atoms moved three glasses' by about 1%, and raised a better conductor's by 19%. Our own sum on VASP's matrix elements agreed within 3% in three cells, in r²SCAN and PBEsol.", "cautions": ["Some of these results are doubtful; see the notes after them."], "at_300_k_microohm_cm": 182.0, "its_standard_error_over_the_cells": 5.0, "by_cell_microohm_cm": {"1": 182.0, "2": 169.0, "3": 185.0, "4": 204.0, "5": 175.0, "6": 182.0}, "at_other_broadenings_microohm_cm": {"0.05 eV": 200.0, "0.2 eV": 173.0, "0.4 eV": 161.0}, "notes_on_the_results": {"cautions": ["In cells 1, 2, 3, 4, 5 and 6, the program found no broadening at which the conductivity is level at 300 K.", "Among the checked alloys that were calculated at 100 to 200 µΩ cm, one constant did as well as this method (22%), so a small difference from another such alloy may not be real."]}}, "thermal_conductivity": {"method": "The electrons' part is from the same Kubo–Greenwood sums, in r²SCAN without spin, by our plane-wave PAW DFT code. The vibrations' part is by the harmonic theory of Allen and Feldman, in r²SCAN without spin, by our plane-wave PAW DFT code. That relaxed the atoms of cells 1 and 2 again, and found the force constants by perturbation theory, at 500 eV and Γ with the levels smeared by 0.2 eV. They were interpolated to 4×4×4 wavevectors, and the theory's delta function was given a standard deviation of 0.47 to 0.49 meV. The structure is frozen at every temperature. Anharmonicity and the long free paths of sound waves are left out.", "known_error": "It failed our check on 17 totals from laboratories, with a root-mean-square error of the logarithm of 44%, against 42% for a guess from one resistivity for all. Without one paper's three Fe–Sn films, whose values are indirect, those are 27 and 39%. By a split made afterwards, the seven non-magnetic ones, all bulk glasses of Zr or Pd, give 9 and 15%, but are too few to judge by. The electrons' part has the resistivity's error. In five non-magnetic glasses the vibrations' part was 0.4 to 0.8 of what the measured total leaves after the Wiedemann–Franz law. Only room temperature was compared.", "total_at_300_k_w_per_m_k": 4.6, "electrons_part_at_300_k_w_per_m_k": 4.09, "their_lorenz_number_v2_per_k2": 2.48e-08, "vibrations_part_at_300_k_w_per_m_k": 0.51, "total_by_temperature_w_per_m_k": {"100 K": 1.76, "150 K": 2.49, "200 K": 3.2, "250 K": 3.9, "300 K": 4.6, "400 K": 6.02, "500 K": 7.49, "600 K": 9.01}}, "thermopower": {"method": "The same Kubo–Greenwood sums, in r²SCAN without spin, by our plane-wave PAW DFT code.", "known_error": "It isn't converged in the mesh or the broadening, and halving or doubling that flipped its sign in about a third of 270 alloys. In three papers' nine glasses, eight of them based on Ca or Ga, its sign was right, and its root-mean-square error was 4 µV/K, against 6 for guessing zero. It didn't follow their changes with composition.", "at_300_k_microvolt_per_k": -0.5, "its_standard_error_over_the_cells": 0.8, "at_other_broadenings_microvolt_per_k": {"0.05 eV": -1.2, "0.2 eV": -0.7}}, "density_of_states": {"method": "Our sums over the same levels, in r²SCAN without spin, by our plane-wave PAW DFT code, each broadened by exp(−x²/s²) with s = 0.15 eV, and counting both spins.", "known_error": "It wasn't checked against measurements. A measured Sommerfeld coefficient is larger than the bare one, by the electrons' coupling to vibrations and spins.", "at_the_fermi_level_per_ev_and_atom": 0.53, "bare_sommerfeld_coefficient_mj_per_k2_and_mole_of_atoms": 1.3, "by_depth_below_the_fermi_level_per_ev_and_atom": {"0.5 eV": 0.64, "1 eV": 0.75, "1.5 eV": 0.85, "2 eV": 0.97, "2.5 eV": 0.99, "3 eV": 0.96, "3.5 eV": 0.85, "4 eV": 0.73, "4.5 eV": 0.6, "5 eV": 0.52, "5.5 eV": 0.45, "6 eV": 0.38, "6.5 eV": 0.34, "7 eV": 0.31, "7.5 eV": 0.22, "8 eV": 0.02}}, "thermodynamics": {"method": "Our harmonic sums over the modes of cells 1 and 2, in r²SCAN without spin, by our plane-wave PAW DFT code, at constant volume and with no part for electrons or spins.", "known_error": "They weren't checked against measurements. They leave out anharmonicity, expansion, the glass transition and the configurational entropy.", "heat_capacity_j_per_g_k": {"100 K": 0.104, "150 K": 0.129, "200 K": 0.142, "250 K": 0.15, "300 K": 0.155, "400 K": 0.16, "500 K": 0.162, "600 K": 0.164}, "vibrational_entropy_at_300_k_j_per_k_and_mole_of_atoms": 33.9, "zero_point_energy_mev_per_atom": 33.5}, "run_times": ["r²SCAN ground state and Kubo–Greenwood sums in our DFT code, 6 runs (98 to 102 atoms): 220 to 303 s each on 16 vCPUs (AMD EPYC).", "r²SCAN relaxation, perturbation theory and Allen–Feldman sums in our DFT code, 2 runs (98 to 102 atoms): 623 to 803 s each on 16 vCPUs (AMD EPYC)."]}